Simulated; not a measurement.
{"formula": "Y5Ge6", "space_group": "Cmmm", "property": "electron–phonon coupling and superconductivity", "method": {"name": "An attempt at harmonic phonons and their coupling to the electrons by linear response in r²SCAN, without spin–orbit coupling", "program": "dft", "known_error": "In our tests, several metals that have been made had an imaginary phonon in PBEsol, and of the 48 that didn't, three had one in r²SCAN."}, "structure": {"cell": {"a": 3.971, "b": 29.012, "c": 4.262}, "sites": [["Y", "2a", 0, 0, 0], ["Y", "4i", 0, 0.3856, 0], ["Y", "4j", 0, 0.1992, 0.5], ["Ge", "4i", 0, 0.2813, 0], ["Ge", "4j", 0, 0.0996, 0.5], ["Ge", "4j", 0, 0.4581, 0.5]], "relaxed_in": "r²SCAN", "starting_structure": "a calculated one from the Alexandria database"}, "values": {"electron_phonon_coupling_lambda": null, "superconducting_temperature_K": null}, "ground_state": {"method": "r²SCAN", "program": "dft", "energy_above_hull_meV_per_atom": 45, "magnetic_order": "none"}, "notes_on_the_results": {"notes": ["No value is given. Its phonons are real at the calculated wavevectors but come out imaginary between them, as they do in a crystal that is nearly unstable, or on a mesh that is too coarse. One such is 3.1i meV, which may be a real instability or the interpolation's fault. There were 2 runs, in which the phonons' mesh, the k-points and the Fermi surface's mesh stood for supercells of the following widths. At 12, 36 and 95 Å, some phonons came out imaginary between the calculated wavevectors. At 17, 34 and 102 Å, the same happened. No larger mesh was tried, by our limits on a calculation's memory and time."]}, "run_times": {"this_property": ["r²SCAN single point, 2 runs (11 atoms): 5 s (60 k-points) and 30 s (560 k-points) on 4 vCPUs.", "r²SCAN relaxation (11 atoms, 200 k-points, 3 steps): 30 s on 4 vCPUs (Intel Xeon 6975P-C).", "r²SCAN DFPT electron–phonon coupling with its ground state, Boltzmann resistivity and Eliashberg equations, completed despite an imaginary phonon, 2 runs (11 atoms): 36 min (243 k-points, 9-point q-mesh, 4,608-point fine k- and q-mesh) and 45 min (160 k-points, 20-point q-mesh, 4,320-point fine k- and q-mesh) on 60 vCPUs (Intel Xeon).", "Together these used 81 vCPU-hours."]}}